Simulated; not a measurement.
{"formula": "NaLi2AlH6", "space_group": "R3", "property": "refractive index and optical absorption", "method": {"name": "r²SCAN by independent particles, moved to HSE06's gap, without excitons, local fields, phonons or spin–orbit coupling", "program": "dft", "known_error": "In our tests on 54 crystals with direct gaps over 1.2 eV, it missed the refractive index measured below the gap by 3% on average, while Abbe numbers were about a quarter too high, and absorption near the edge was often only half the measured."}, "notes": ["Coordinates of k are in the reciprocal axes of the conventional cell.", "The remaining notes are on the crystal's structure and ground state.", "The gap in r²SCAN is typically 20 to 30% too narrow, by our tests."], "values": {"refractive_index_at_long_wavelengths": 1.79, "electronic_permittivity": 3.21, "refractive_index_at_589_nm": 1.84, "birefringence_at_long_wavelengths": 0.0, "birefringence_at_589_nm": 0.0, "abbe_number": 25, "onset_of_direct_absorption_at_1_per_μm_eV": 5.49, "onset_above_band_gap_eV": 0.76, "onset_of_direct_absorption_at_10_per_μm_eV": 5.69, "direct_absorption_at_589_nm_per_μm": 0, "efficiency_of_an_ideal_solar_cell_0.5_μm_thick_by_direct_absorption_percent": 0.0}, "structure": {"cell": {"a": 4.934, "c": 13.477}, "sites": [["Na", "3a", 0, 0, 0], ["Li", "3a", 0, 0, 0.2156], ["Li", "3a", 0, 0, 0.7271], ["Al", "3a", 0, 0, 0.5275], ["H", "9b", 0.0324, 0.3612, 0.1266], ["H", "9b", 0.0842, 0.71, 0.2768]], "relaxed_in": "r²SCAN", "starting_structure": "a calculated one from the Alexandria database"}, "ground_state": {"method": "r²SCAN", "program": "dft", "energy_above_hull_meV_per_atom": 21, "magnetic_order": "none"}, "notes_on_the_results": {"notes": ["Every transition is moved up by 0.53 eV, which makes the least direct gap 5.17 eV, as in HSE06. The band gap in HSE06 is 4.74 eV, and without phonons nothing is absorbed between the two.", "The transition across r²SCAN's least direct gap, at a point near k = (0, 0.02, 0.11), is weak: its Kane energy 2|p|²/m is 0.08 eV, as a mean over polarisations (0.12 across c and 0.00 along c). The first transition at that point whose mean Kane energy is 1 eV or more lies 1.31 eV higher.", "Direct absorption that is under 1 per μm, but can still matter in a thick piece, begins at the least direct gap of 5.17 eV.", "The polarisations' onsets lie close together: their spread, from where one reaches 1 per μm to where all do, is 0.01 eV.", "Up to 12 eV, the mean ε₂, smoothed by 0.1 eV, has a peak of 7.5 at 8.1 eV.", "The onsets share the error of HSE06's gap. In our tests on crystals other than halides to which it gave 4 to 6 eV, HSE06 missed 14 measured band gaps by 0.4 eV on average, nearly always too narrow, and 28 edges of absorption by as much, either way."]}, "run_times": {"this_property": ["HSE06 single point with band energies (10 atoms, 4×4×4 k-mesh, bands at 4 k-points): 7 s on 16 vCPUs (AMD EPYC).", "r²SCAN single point with independent-particle optics (10 atoms, 6×6×6 k-mesh, 37 bands, k·p interpolation between the k-points): 10 s on 4 vCPUs (AMD EPYC).", "r²SCAN single point with independent-particle optics (10 atoms, 6×6×6 k-mesh, 1 k-point for the optics, 17 empty bands): 6 s on 4 vCPUs (Intel Xeon).", "Together these used 2.9 vCPU-minutes."]}}